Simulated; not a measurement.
{"formula": "TiSi2", "space_group": "Fddd", "property": "surface energy and work function", "of": {"face": "(1 1 1)", "termination": "Si, with Si at 0.93 Å and Ti at 1.25 Å beneath it as cut"}, "method": {"name": "r²SCAN on a slab", "program": "dft", "known_error": "In our r²SCAN tests, work functions were 0.2 eV too low on average and up to 0.7 (37 faces of 16 crystals), and five elements' mean surface energies within 21% of measurement; compounds' are untested."}, "notes": ["The surface stress is rough: in our test on one face of a metal, it went from 0.8 to 1.9 N/m with the mesh and the thickness.", "The cut breaks 31.1 Si–Si (2.52 to 2.79 Å), 26.6 Ti–Si (2.54 to 2.74 Å) and 4.4 Ti–Ti (3.19 Å) bonds per nm², for the two new faces together.", "The slab is bare and stoichiometric. A learned potential (PET-OMat) chose its cut and starting positions, from which r²SCAN relaxed it. A reconstruction may have been missed, and no other thickness was tried.", "The remaining notes are on the crystal's structure and ground state.", "A real form can lie above another if it is made at high pressure or temperature. DFT can also misrank two forms, as r²SCAN puts rutile above anatase, and hcp Co above bcc."], "caution": "Some of these results are doubtful; see the notes after them.", "structure": {"origin_choice": 2, "cell": {"a": 4.779, "b": 8.24, "c": 8.514}, "sites": [["Ti", "8a", 0.125, 0.125, 0.125], ["Si", "16f", 0.125, 0.4624, 0.125]], "relaxed_in": "r²SCAN", "starting_structure": "a measured one from the Crystallography Open Database", "slab": {"atoms": 24, "thickness_A": 14.9, "surface_cell": {"a": 4.76, "b": 4.88, "gamma": 104.2}}}, "values": {"surface_energy_J_per_m2": 1.62, "work_function_eV": 4.52, "tensile_surface_stress_averaged_over_directions_N_per_m": 1.3, "outer_atoms_move_out_from_slab_middle_A": {"Si": -0.31}}, "measured": ["The measured work function is 4.53 eV, on a bulk sample, the higher of two measurements, the other being 4.10 eV (quoted by Drummond, 1999).", "A measured value depends on the face, and on how clean and flat the surface was.", "Measured on TiSi2 (Fddd): work function 4 eV (approximate mid-value of reported values).", "Measured on TiSi2 (Fddd): work function 3.95 eV.", "Measured on TiSi2 (Fddd): work function 4 eV."], "ground_state": {"method": "r²SCAN", "program": "dft", "energy_above_hull_meV_per_atom": 23, "magnetic_order": "none"}, "notes_on_the_results": {"notes": ["Relaxing forms new Si–Si bonds of 2.40 Å in place of severed ones.", "It moves Si atoms by up to 1.1 Å, so the values are of a face that has rearranged, and may no longer end as it was cut.", "The remaining notes are on the crystal's structure and ground state.", "The crystal lies 23 meV per atom above another structure of this formula, one from the Materials Project in space group Cmcm."]}, "run_times": {"this_property": ["The learned potential PET-OMat, first guess at the structure, which DFT may not use (6 atoms): 10 s on 4 vCPUs (AMD EPYC).", "The learned potential PET-OMat, screening and relaxations of candidate slabs, 3 runs (at most 112 atoms): from 21 s (1 face) to 1.7 min (14 faces) on 16 vCPUs, summing to 2.9 min.", "r²SCAN relaxation in a fixed cell, 3 runs (24 atoms, 64 k-points, cell with vacuum): from 37 s (4 steps) to 81 s (5 steps) on 16 vCPUs (AMD EPYC), summing to 3.1 min.", "r²SCAN single point, 4 runs: from 10 s (6 atoms, 2,592 k-points) to 24 s (24 atoms, 144 k-points, cell with vacuum) on 16 vCPUs (AMD EPYC), summing to 69 s.", "r²SCAN single point, 2 runs (6 atoms, 2,304 k-points): 12 s each on 4 vCPUs (AMD EPYC).", "Together these used 1.9 vCPU-hours.", "These runs were for 3 cuts of its faces together."]}}